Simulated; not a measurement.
{"step": "cyclo[C(CH3)CH2CH2CH2CH2]* → cyclo[C(CH3)CH2CH2CH2CH]* + H*", "face": "Ru(0001)", "about": "Part of a network of reactions for the thermal atomic layer deposition of Ru on itself. The slab was cut from the crystal at rev-vdW-DF2's lattice (a = 2.711, c = 4.276 Å), and is 6.4 Å thick, with its lowest 50% of atoms held. In rev-vdW-DF2's tests of this slab with Cl, CO and an adatom, a finer k-mesh than the energies' moved an energy of adsorption by up to 0.01 eV (0.5%), a wider cell (where the site was the same) by 0.01 eV (0.6%), and more held layers by 0.07 eV (3.3%), where the percentages are of those energies' mean size.", "method": "Plane-wave PAW DFT in our DFT code. rev-vdW-DF2 made the structures and vibrations, from starts that learned potentials proposed, and r²SCAN+rVV10, optB88-vdW and RPBE are single points on those structures. optB88-vdW is close kin to rev-vdW-DF2, so their agreement shows little, and RPBE has no dispersion, so it binds large fragments too weakly. A star marks what is adsorbed. Each fragment is alone in its cell on a clean face, where a film that grows is crowded and rough. Energies are electronic, with no zero-point energy unless they say so. The slab is Ru64, with its lowest 32 atoms held, in a cell of 1.02 nm² by 25 Å, with a dipole correction. Its k-mesh is 2×2 shifted for structures and 3×3 shifted for energies, which are extrapolated from a Gaussian smearing of 0.2 eV. Each energy had a search for lower electronic states. rev-vdW-DF2's also tested for a magnet, and the other methods have spin only where it found one. Wavenumbers are with the slab held still, so by the reduced mass the stretch of a bond to one of its atoms is too low, by up to about half where that atom is much the lighter. Reactants and products are each at their lowest found, and apart, from runs that aren't among those timed here. Atoms count as bonded within 1.22 times the sum of their covalent radii plus 0.1 Å, and hollows of different stacking aren't told apart.", "search": "The learned potential PET-MAD began 18 scans and 40 guesses with the bonds half made, and refined the lowest, which it also tried at 24 other places. Another learned potential climbed from 32 copies of the lowest tops. DFT tried 2 of the lowest paths, and a lower one may exist. Moves between sites and conformers are taken to be faster than the step. One calculator jumped between all these structures, which is the likely cause of any warning on its trajectory's energy.", "known_errors": ["Against 15 barriers of small molecules on Ru, Rh, Ir and NiAl, derived from measurements (three are those of functionals that match molecular beams, one of them RPBE), the mean absolute error was 0.41 eV (46% of the mean size) in rev-vdW-DF2, 0.50 (55%) in r²SCAN+rVV10, 0.35 (39%) in optB88-vdW and 0.16 (18%) in RPBE. On average rev-vdW-DF2 put the 7 from the gas 0.56 eV (77%) too low, the 5 splittings on the surface 0.29 eV (31%) too low and the 3 recombinations 0.28 eV (22%) too high. In rev-vdW-DF2, 29 differences between them of over 0.2 eV (0.87 on average) were 58% off, and 86% had the right sign. So rev-vdW-DF2 missed our pass mark (0.2 eV and 25%, with differences under 50% off and 85% right in sign). RPBE met it. Trends between faces are barely tested. No measured case had a halogen, a precursor or a large ligand, or was on Mo or a silicide.", "A random 162 steps were searched again on PET-MAD alone, about three times as hard and from another seed. In rev-vdW-DF2 its top was over 0.1 eV lower (about 14% of a typical barrier) in 24, and that much higher in 11. Only 10 of the lower ones were converged saddles that lead to the products, and those were at most 0.5 eV lower.", "As a test of the program alone, VASP made r²SCAN+rVV10 single points on the same structures for 1099 steps of smaller fragments without spin. Its barriers differed from our DFT code's by a mean 0.004 eV (0.6% of their mean size), and by at most 0.03."], "outcome": "The top is a saddle that was converged on DFT's forces, with a negative curvature along its mode. DFT relaxations from its two sides gave the structures before and after it. Those could stop at 0.05 eV/Å, so either may be a shelf and no true minimum.", "top_above_the_reactants_eV": {"rev-vdW-DF2": 0.33, "r²SCAN+rVV10": 0.33, "optB88-vdW": 0.41, "RPBE": 0.26, "range": "0.15 eV, 45% of their mean size (0.08 eV without RPBE)"}, "reaction_energy_eV": {"rev-vdW-DF2": -0.75, "r²SCAN+rVV10": -0.86, "optB88-vdW": -0.6, "RPBE": -0.63, "range": "0.26 eV, 37% of their mean size (0.26 eV without RPBE)", "signs": "agree"}, "rates": {"about": "By transition-state theory, at kT/h over the highest in free energy of the top and the two sides, with no tunnelling, diffusion or count of equivalent paths. Where two fragments meet, a constant is per site, and is to be multiplied by both coverages. The adsorbate's atoms vibrate harmonically on a rigid slab, with imaginary modes and those under 50 cm⁻¹ raised to that, which understates the entropy of what is loosely bound.", "°C": [200, 300, 400], "forward": {"rev-vdW-DF2_zero_point_change_to_the_top_eV": -0.1, "rev-vdW-DF2_prefactor_over_the_top_at_300_°C_per_s": "2.0e+13", "log10_rate_constant_per_s": {"rev-vdW-DF2": [10.8, 11.3, 11.7], "r²SCAN+rVV10": [10.8, 11.3, 11.7], "optB88-vdW": [10.0, 10.7, 11.1], "RPBE": [11.6, 12.0, 12.2], "range": [1.6, 1.3, 1.1], "range_without_RPBE": [0.8, 0.6, 0.6]}}, "backward": {"rev-vdW-DF2_zero_point_change_to_the_top_eV": 0.02, "rev-vdW-DF2_prefactor_over_the_top_at_300_°C_per_s": "3.4e+13", "log10_rate_constant_per_s": {"rev-vdW-DF2": [1.7, 3.8, 5.3], "r²SCAN+rVV10": [0.6, 2.9, 4.5], "optB88-vdW": [2.6, 4.6, 6.0], "RPBE": [3.8, 5.5, 6.8], "range": [3.2, 2.6, 2.3], "range_without_RPBE": [2.0, 1.7, 1.5]}}}, "in_rev-vdW-DF2": {"apart": {"cyclo[C(CH3)CH2CH2CH2CH2]*": "C to 1 Ru", "cyclo[C(CH3)CH2CH2CH2CH]*": "C to 1 Ru; C to 2 Ru; H to 1 Ru (×2)", "H*": "H to 3 Ru"}, "along_the_path": {"before": {"eV_against_the_top_on_the_structures_mesh": -0.05, "parting_C15–H17_Å": 1.2, "bonded": "C to 1 Ru (×2); H to 1 Ru (×2)"}, "top": {"eV_against_the_top_on_the_structures_mesh": 0.0, "parting_C15–H17_Å": 1.46, "bonded": "C to 1 Ru (×2); H to 1 Ru (×2)"}, "after": {"eV_against_the_top_on_the_structures_mesh": -0.36, "parting_C15–H17_Å": 2.25, "bonded": "C to 1 Ru (×2); H to 1 Ru; H to 3 Ru"}}, "at_the_top": {"bonds_to_the_slab_Å": {"C5–Ru(s)": [2.21], "H8–Ru(s)": [1.93], "C15–Ru(s)": [2.29], "H17–Ru(s)": [1.77]}, "own_bonds_Å": {"C1–C5": 1.52, "C5–C6": 1.53, "C6–H8": 1.14, "C6–C9": 1.54, "C9–C12": 1.53, "C5–C15": 1.46, "C12–C15": 1.53}, "bader_charge_e": -0.15, "bader_charges_e": {"C1": 0.01, "C5": -0.11, "C6": 0.01, "C9": 0.04, "C12": 0.03, "C15": -0.1}, "work_function_eV": {"clean": 5.3, "with_it": 4.04}, "d_band_centre_of_the_bonded_atoms_when_clean_eV": -1.46, "largest_move_of_a_slab_atom_Å": 0.26, "wavenumbers_cm-1": "660i 58 66 74 153 175 198 216 293 323 382 459 541 577 649 740 822 841 885 902 953 994 996 1020 1063 1085 1145 1171 1192 1202 1244 1257 1281 1305 1352 1381 1404 1406 1423 1432 1479 2429 2714 2829 2885 2934 2957 2986 2990 2992 3006", "structure_Å": "C1 0.00 0.00 2.80; H2 -1.06 0.26 2.62; H3 0.18 0.02 3.89; H4 0.63 0.81 2.38; C5 0.35 -1.37 2.25; C6 1.73 -1.88 2.70; H7 2.33 -1.08 3.15; H8 2.43 -2.32 1.91; C9 1.42 -3.06 3.64; H10 1.22 -2.66 4.65; H11 2.25 -3.78 3.72; C12 0.14 -3.67 3.05; H13 -0.46 -4.24 3.77; H14 0.40 -4.39 2.24; C15 -0.61 -2.46 2.49; H16 -1.54 -2.17 2.99; H17 -1.37 -2.96 1.36; Ru(s) -0.39 -1.97 0.26; Ru(s) 2.31 -2.00 0.01"}}, "run_times": ["a search for a fragment's poses with the learned potential PET-MAD (81 atoms): 347 s on 16 vCPUs (AMD EPYC).", "a search for a step's saddles with the learned potential PET-MAD (81 atoms): 741 s on 16 vCPUs (AMD EPYC).", "rev-vdW-DF2 search for a saddle and its ends in our DFT code, with the learned potential PET-MAD choosing the steps (81 atoms): 6,302 s on 16 vCPUs (Intel Xeon).", "rev-vdW-DF2 relaxation of a slab in our DFT code (64 atoms): 29 s on 16 vCPUs (AMD EPYC).", "rev-vdW-DF2 single point on a slab in our DFT code, with a search for lower electronic states, 3 runs (64 to 81 atoms): 18 to 319 s each on 16 vCPUs (AMD EPYC).", "r²SCAN+rVV10 single point on a slab in our DFT code, with a search for lower electronic states, 2 runs (64 to 81 atoms): 115 to 134 s each on 16 vCPUs (AMD EPYC).", "optB88-vdW single point on a slab in our DFT code, with a search for lower electronic states, 2 runs (64 to 81 atoms): 35 to 87 s each on 16 vCPUs (AMD EPYC, Intel Xeon).", "RPBE single point on a slab in our DFT code, with a search for lower electronic states, 2 runs (64 to 81 atoms): 31 to 66 s each on 16 vCPUs (AMD EPYC, Intel Xeon).", "searches for saddles and their ends with a learned potential, and not DFT (81 atoms): 12 s on one shared H100.", "rev-vdW-DF2 force constants of an adsorbate by finite differences in our DFT code, 3 runs (81 atoms): 413 to 1,819 s each on 16 vCPUs (AMD EPYC, Intel Xeon)."]}